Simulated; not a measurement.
{"material": "amorphous Ti₀.₇Ga₀.₃O₁.₈₅ on monolayer MoTe₂", "family": "amorphous insulators on monolayer channels", "design": {"channel": "MoTe2", "host": "Ti", "guest": "Ga", "share": 0.3, "nitrogen": 0}, "what": "one periodic stack of amorphous Ti₀.₇Ga₀.₃O₁.₈₅ and monolayer MoTe₂, with two interfaces", "formula": "Ga16Mo12Ti37H8O102Te24", "method": "A stack is periodic, with one perfect trigonal prismatic sheet of 12 formula units between the two faces of a film of the insulator. The film was melted and quenched alone by the learned potential PET-MAD, with every mass set to 25 u, and four hydrogens on each face, which extra anions balance (two H₂O in an oxide). Restraints kept it within 21 Å, the anions apart, and each hydrogen on an anion near its face. That potential, with D3's dispersion, laid the sheet on the film and set the stack's height. Then r²SCAN+rVV10 relaxed its atoms for up to about eight steps at Γ, and r²SCAN at one other k-point lined up the sheet and the film's middle by the potentials at their atoms. The insulator's edges are medians over 6 cells of the glass alone, which PET-MAD quenched and r²SCAN relaxed. They are from PBE0 with 1/ε∞ of exact exchange, in one snapshot of PET-MAD's zero-point and 300 K vibrations. The sheet is cut from the 2H crystal, as r²SCAN+rVV10 relaxes that. Its edges are the free sheet's in HSE06, each moved as spin–orbit coupling moves r²SCAN's. The code is our DFT code, but for the crystal, the spin–orbit shifts and the glass's ε∞, which are VASP's.", "check_against_measurements": {"summary": "This method failed its check, against 20 barriers for holes by photoemission on MoS₂ and WS₂ of one or more layers. A change of insulator was 1.31 eV off (root mean square), where 0.5 was allowed and predicting no change gives 1.28. The values were 1.0 eV off, and the worst, one each of TiO₂ and ZnO, 2.5 eV. Three changes of channel on silica were 0.95 eV off, against 0.57. Six conduction edges by internal photoemission were from 0.4 eV too low to 1.4 eV too high. These figures are from before hydrogen was tethered to the anions in the melt. The channel's gap, which the barrier for electrons subtracts, is unchecked, as are the density, the permittivity and the bonds.", "properties": {}}, "caveats": ["The barriers rest on the dipoles of the film's faces, which the potential and the assumed amount of hydrogen set, and the standard errors leave that out. The potential feels no long-range field, and nothing keeps a film unpolarised. So a stack's barriers are for the film's middle, between faces whose own can differ by 2 eV. An insulator that is grown on a sheet may meet it quite differently, and its screening of the sheet's gap isn't included.", "A stack has a gap if r²SCAN gives it over 0.3 eV at its one k-point. The others are averaged in, and the mean is unsound if they are the majority.", "By our own rule, a cell is partly crystallised if its cations' strongest Bragg peak is over half a perfect crystal's. Glassy ones have 0.15 to 0.4 of it, and some lie between.", "The hybrid's gaps of these glasses can miss those of real films by about 2 eV either way. Silica's is 9.9 eV against a measured 8.9 (Afanas'ev and Stesmans, 2000).", "The quick quench leaves defects in some films, such as molecules of water, or silicon with under four anions."], "this_stack": {"electron_barrier_ev": 0.223, "hole_barrier_ev": 3.424, "r2scan_gap_at_one_k_point_ev": 0.576}, "mean_of_all_stacks": {"electron_barrier_ev": 0.142, "hole_barrier_ev": 3.504, "percent_with_a_gap": 100.0}, "partly_crystallised": false, "strongest_bragg_peak_of_the_cations": 0.233, "closest_pair_across_without_hydrogen": {"atoms": "Te–O", "angstrom": 2.97}, "hydrogens_on_no_anion": 0, "oxygens_with_two_or_more_hydrogens": 0, "quench_ps": 13.8, "structure_from_learned_potential": {"lattice_angstrom": [[12.271, 0.0, 0.0], [-6.135, 10.627, 0.0], [0.0, 0.0, 26.108]], "sites_fractional": [["Mo", 0.1861, 0.6709, 0.0519], ["Te", 0.8486, 0.3333, 0.9851], ["Te", 0.854, 0.3374, 0.1227], ["Mo", 0.3519, 0.0028, 0.0534], ["Te", 0.018, 0.6687, 0.9836], ["Te", 0.0199, 0.669, 0.1218], ["Mo", 0.1857, 0.17, 0.0527], ["Te", 0.8528, 0.8367, 0.9844], ["Te", 0.8535, 0.8362, 0.1218], ["Mo", 0.3565, 0.5035, 0.0525], ["Te", 0.0187, 0.169, 0.9835], ["Te", 0.0199, 0.1714, 0.1217], ["Mo", 0.5191, 0.8361, 0.0533], ["Te", 0.1894, 0.5029, 0.985], ["Te", 0.1872, 0.5035, 0.1187], ["Mo", 0.5195, 0.3371, 0.0538], ["Te", 0.1861, 0.0029, 0.9839], ["Te", 0.1849, 0.0031, 0.1216], ["Mo", 0.6865, 0.6698, 0.0532], ["Te", 0.3535, 0.3355, 0.9838], ["Te", 0.352, 0.3364, 0.122], ["Mo", 0.8535, 0.0036, 0.0535], ["Te", 0.5209, 0.6709, 0.9837], ["Te", 0.5197, 0.6695, 0.122], ["Mo", 0.6853, 0.1691, 0.0545], ["Te", 0.3538, 0.8377, 0.9838], ["Te", 0.3511, 0.835, 0.1217], ["Mo", 0.8526, 0.5026, 0.0535], ["Te", 0.5193, 0.17, 0.9855], ["Te", 0.5184, 0.1697, 0.1225], ["Mo", 0.0196, 0.8359, 0.0528], ["Te", 0.686, 0.5027, 0.9847], ["Te", 0.687, 0.5036, 0.1226], ["Mo", 0.018, 0.3353, 0.0523], ["Te", 0.6865, 0.003, 0.9853], ["Te", 0.6859, 0.0022, 0.1223], ["O", 0.7995, 0.9114, 0.5176], ["Ti", 0.9141, 0.5105, 0.785], ["Ti", 0.3083, 0.0912, 0.4964], ["Ti", 0.8121, 0.6618, 0.396], ["O", 0.5537, 0.7974, 0.5789], ["O", 0.1567, 0.493, 0.2248], ["O", 0.625, 0.6318, 0.5199], ["Ti", 0.8395, 0.376, 0.4079], ["O", 0.1093, 0.317, 0.7325], ["O", 0.7361, 0.9672, 0.7135], ["Ti", 0.325, 0.9732, 0.6185], ["Ti", 0.0384, 0.9923, 0.7903], ["O", 0.2144, 0.5874, 0.7228], ["O", 0.6276, 0.9074, 0.3496], ["O", 0.7201, 0.3126, 0.4584], ["O", 0.455, 0.3215, 0.6883], ["O", 0.6782, 0.9508, 0.8148], ["Ga", 0.0975, 0.4631, 0.2889], ["Ti", 0.2759, 0.5065, 0.5215], ["O", 0.0568, 0.7781, 0.6635], ["Ti", 0.6904, 0.0718, 0.3634], ["O", 0.5594, 0.4054, 0.6083], ["Ga", 0.6335, 0.7891, 0.5164], ["O", 0.0198, 0.4331, 0.7888], ["O", 0.3541, 0.4813, 0.577], ["O", 0.0148, 0.9545, 0.5939], ["Ti", 0.6167, 0.1146, 0.4971], ["O", 0.0494, 0.9419, 0.4066], ["Ti", 0.6259, 0.9588, 0.6501], ["O", 0.9094, 0.8324, 0.8], ["O", 0.2222, 0.1624, 0.5394], ["Ga", 0.1654, 0.2522, 0.4656], ["Ti", 0.1379, 0.6144, 0.3809], ["Ga", 0.6454, 0.3565, 0.509], ["O", 0.4549, 0.122, 0.4614], ["O", 0.392, 0.8861, 0.4104], ["O", 0.6614, 0.728, 0.7684], ["Ga", 0.6255, 0.7818, 0.3862], ["O", 0.4066, 0.5204, 0.6822], ["O", 0.5703, 0.6013, 0.6196], ["O", 0.001, 0.1607, 0.5769], ["Ti", 0.6136, 0.2936, 0.7965], ["O", 0.82, 0.2578, 0.3605], ["O", 0.9668, 0.0963, 0.7767], ["Ti", 0.1365, 0.1299, 0.5955], ["O", 0.2469, 0.8145, 0.7498], ["O", 0.8803, 0.2013, 0.8573], ["O", 0.6205, 0.0711, 0.4251], ["O", 0.7935, 0.7684, 0.592], ["Ti", 0.8074, 0.7215, 0.7494], ["O", 0.1608, 0.3451, 0.4073], ["O", 0.1118, 0.4495, 0.6365], ["O", 0.0078, 0.5055, 0.4165], ["O", 0.5455, 0.7935, 0.6804], ["Ga", 0.2418, 0.1839, 0.3758], ["Ti", 0.3073, 0.1728, 0.6922], ["Ga", 0.0845, 0.8271, 0.4347], ["O", 0.5539, 0.0864, 0.3383], ["Ti", 0.607, 0.8469, 0.7586], ["O", 0.0411, 0.5669, 0.315], ["Ti", 0.1536, 0.6188, 0.5979], ["O", 0.4954, 0.9473, 0.5166], ["O", 0.0259, 0.4484, 0.8955], ["O", 0.1399, 0.3476, 0.5136], ["O", 0.2671, 0.1902, 0.446], ["Ga", 0.936, 0.6114, 0.6729], ["Ti", 0.642, 0.4206, 0.6731], ["O", 0.9224, 0.7008, 0.4463], ["O", 0.3661, 0.6977, 0.5148], ["Ti", 0.9017, 0.1019, 0.7097], ["O", 0.7967, 0.4803, 0.3735], ["Ti", 0.9257, 0.2139, 0.5012], ["O", 0.0734, 0.1318, 0.3644], ["Ti", 0.0813, 0.4437, 0.7075], ["O", 0.1474, 0.5518, 0.5407], ["O", 0.8554, 0.0746, 0.3775], ["Ga", 0.3129, 0.1491, 0.8191], ["Ti", 0.3185, 0.5105, 0.385], ["O", 0.1501, 0.0685, 0.842], ["Ti", 0.7036, 0.6036, 0.5846], ["O", 0.7648, 0.4966, 0.5458], ["Ti", 0.858, 0.9407, 0.5803], ["Ga", 0.8413, 0.4213, 0.5812], ["O", 0.6644, 0.3271, 0.7277], ["O", 0.9984, 0.0686, 0.6726], ["O", 0.5913, 0.1378, 0.791], ["Ga", 0.1399, 0.4918, 0.8436], ["O", 0.4808, 0.626, 0.3731], ["O", 0.2623, 0.6494, 0.8313], ["O", 0.7623, 0.0006, 0.614], ["Ti", 0.9945, 0.2433, 0.3737], ["O", 0.9326, 0.2855, 0.4434], ["O", 0.2013, 0.9358, 0.4821], ["Ga", 0.9866, 0.258, 0.7988], ["O", 0.9383, 0.4703, 0.7094], ["O", 0.6408, 0.5372, 0.726], ["Ga", 0.4062, 0.7712, 0.449], ["Ti", 0.4121, 0.8279, 0.5633], ["O", 0.4055, 0.4529, 0.7873], ["Ti", 0.7646, 0.2584, 0.696], ["O", 0.7607, 0.1086, 0.5084], ["Ti", 0.4599, 0.0464, 0.3964], ["O", 0.2586, 0.2618, 0.6406], ["O", 0.0244, 0.303, 0.3108], ["O", 0.1517, 0.3449, 0.8324], ["O", 0.7717, 0.4071, 0.8211], ["O", 0.9109, 0.327, 0.5576], ["Ti", 0.5329, 0.5143, 0.4688], ["O", 0.6413, 0.5574, 0.4178], ["O", 0.8175, 0.4766, 0.2515], ["O", 0.9957, 0.1148, 0.4665], ["O", 0.9079, 0.2423, 0.6699], ["O", 0.3681, 0.4909, 0.4653], ["O", 0.8877, 0.6231, 0.7444], ["O", 0.2642, 0.2059, 0.758], ["O", 0.7465, 0.3483, 0.641], ["Ga", 0.8833, 0.5558, 0.3115], ["O", 0.4725, 0.888, 0.7617], ["O", 0.8271, 0.2042, 0.7603], ["Ga", 0.9954, 0.2944, 0.6078], ["O", 0.4756, 0.2776, 0.8274], ["O", 0.0098, 0.6293, 0.832], ["O", 0.4692, 0.9441, 0.6231], ["O", 0.232, 0.5414, 0.3353], ["O", 0.1511, 0.7619, 0.3911], ["O", 0.5102, 0.3727, 0.496], ["O", 0.3252, 0.0923, 0.3612], ["O", 0.6465, 0.1205, 0.885], ["O", 0.3247, 0.6728, 0.6181], ["O", 0.2471, 0.8111, 0.5851], ["O", 0.2756, 0.6218, 0.4227], ["Ti", 0.0345, 0.9092, 0.669], ["O", 0.628, 0.2216, 0.5465], ["Ti", 0.3801, 0.9708, 0.7536], ["Ti", 0.316, 0.7141, 0.7684], ["Ti", 0.4669, 0.6692, 0.6333], ["O", 0.6484, 0.1067, 0.6799], ["Ga", 0.2424, 0.3416, 0.7751], ["Ti", 0.7135, 0.109, 0.8226], ["O", 0.8794, 0.6959, 0.3327], ["O", 0.9827, 0.5649, 0.6101], ["O", 0.7769, 0.571, 0.6458], ["O", 0.5674, 0.7912, 0.4533], ["Ti", 0.4188, 0.417, 0.6282], ["O", 0.8687, 0.8176, 0.6955], ["O", 0.3457, 0.3567, 0.3573], ["O", 0.2094, 0.0392, 0.6403], ["O", 0.3399, 0.0184, 0.8104], ["Ti", 0.5067, 0.567, 0.7441], ["O", 0.3655, 0.0655, 0.5652], ["O", 0.4517, 0.6823, 0.7641], ["O", 0.1126, 0.975, 0.733], ["Ti", 0.9412, 0.9946, 0.4087], ["O", 0.7904, 0.8183, 0.3991], ["O", 0.3809, 0.065, 0.695], ["H", 0.2419, 0.5619, 0.2265], ["H", 0.7476, 0.3946, 0.2588], ["H", 0.2954, 0.0425, 0.3304], ["H", 0.4285, 0.3802, 0.3449], ["H", 0.9034, 0.2742, 0.8793], ["H", 0.5577, 0.0914, 0.8831], ["H", 0.0741, 0.7125, 0.8215], ["H", 0.995, 0.5069, 0.8927]]}, "structure_after_r2scan": {"lattice_angstrom": [[12.271, 0.0, 0.0], [-6.135, 10.627, 0.0], [0.0, 0.0, 26.108]], "sites_fractional": [["Mo", 0.2043, 0.6352, 0.0484], ["Te", 0.8648, 0.2978, 0.9823], ["Te", 0.8715, 0.3012, 0.1188], ["Mo", 0.3677, 0.9652, 0.0496], ["Te", 0.0359, 0.6356, 0.9814], ["Te", 0.0376, 0.6349, 0.1181], ["Mo", 0.2035, 0.1357, 0.048], ["Te", 0.8705, 0.802, 0.9793], ["Te", 0.8695, 0.8019, 0.1181], ["Mo", 0.3753, 0.4677, 0.0474], ["Te", 0.0365, 0.1344, 0.9784], ["Te", 0.037, 0.1349, 0.1173], ["Mo", 0.5357, 0.8002, 0.0488], ["Te", 0.2071, 0.4681, 0.9804], ["Te", 0.2069, 0.4665, 0.1149], ["Mo", 0.5356, 0.3011, 0.0489], ["Te", 0.2024, 0.9669, 0.9801], ["Te", 0.2018, 0.9687, 0.1178], ["Mo", 0.7042, 0.6362, 0.0486], ["Te", 0.371, 0.2997, 0.9783], ["Te", 0.3699, 0.3013, 0.1175], ["Mo", 0.871, 0.9681, 0.0484], ["Te", 0.5394, 0.6367, 0.9788], ["Te", 0.5371, 0.634, 0.1175], ["Mo", 0.7016, 0.1328, 0.0508], ["Te", 0.37, 0.8013, 0.9796], ["Te", 0.3691, 0.7993, 0.1182], ["Mo", 0.8695, 0.4673, 0.0499], ["Te", 0.5344, 0.1317, 0.9825], ["Te", 0.5343, 0.134, 0.1185], ["Mo", 0.0352, 0.8017, 0.0493], ["Te", 0.7039, 0.4681, 0.9803], ["Te", 0.7024, 0.4684, 0.1179], ["Mo", 0.0358, 0.2995, 0.0481], ["Te", 0.7027, 0.9687, 0.9804], ["Te", 0.7034, 0.9657, 0.1181], ["O", 0.7842, 0.9048, 0.5169], ["Ti", 0.915, 0.5282, 0.7836], ["Ti", 0.3075, 0.1055, 0.4989], ["Ti", 0.8214, 0.6741, 0.4], ["O", 0.5421, 0.8029, 0.5834], ["O", 0.1402, 0.4859, 0.224], ["O", 0.6025, 0.6287, 0.5188], ["Ti", 0.8361, 0.3808, 0.4065], ["O", 0.1153, 0.3402, 0.731], ["O", 0.7338, 0.9684, 0.7143], ["Ti", 0.3224, 0.9853, 0.6167], ["Ti", 0.0695, 0.0284, 0.7874], ["O", 0.2248, 0.6129, 0.7229], ["O", 0.6163, 0.9016, 0.3553], ["O", 0.7125, 0.3197, 0.4553], ["O", 0.4388, 0.3104, 0.6881], ["O", 0.6816, 0.9591, 0.8172], ["Ga", 0.1012, 0.4692, 0.2901], ["Ti", 0.263, 0.5103, 0.5254], ["O", 0.0443, 0.7772, 0.662], ["Ti", 0.6821, 0.0688, 0.3675], ["O", 0.5421, 0.4066, 0.6091], ["Ga", 0.6158, 0.7871, 0.5202], ["O", 0.0219, 0.4491, 0.788], ["O", 0.3302, 0.4786, 0.5825], ["O", 0.003, 0.9595, 0.5931], ["Ti", 0.6127, 0.1204, 0.5002], ["O", 0.0471, 0.9501, 0.4122], ["Ti", 0.6154, 0.9483, 0.6484], ["O", 0.939, 0.8687, 0.7989], ["O", 0.2098, 0.1752, 0.539], ["Ga", 0.1614, 0.2534, 0.4737], ["Ti", 0.1375, 0.6208, 0.3816], ["Ga", 0.6325, 0.3664, 0.5013], ["O", 0.4565, 0.1374, 0.4646], ["O", 0.3829, 0.8962, 0.4156], ["O", 0.669, 0.7355, 0.7684], ["Ga", 0.6216, 0.7815, 0.3935], ["O", 0.3931, 0.5209, 0.6874], ["O", 0.5467, 0.5999, 0.6184], ["O", 0.9992, 0.1817, 0.5793], ["Ti", 0.6203, 0.286, 0.8083], ["O", 0.8099, 0.2546, 0.3624], ["O", 0.9814, 0.1149, 0.7744], ["Ti", 0.1208, 0.1388, 0.5965], ["O", 0.2598, 0.8424, 0.7533], ["O", 0.8864, 0.2154, 0.8542], ["O", 0.6153, 0.0746, 0.4296], ["O", 0.7734, 0.7584, 0.5933], ["Ti", 0.8273, 0.7551, 0.7542], ["O", 0.1548, 0.3464, 0.4122], ["O", 0.0981, 0.4634, 0.6387], ["O", 0.0083, 0.503, 0.4152], ["O", 0.5343, 0.789, 0.6825], ["Ga", 0.2302, 0.1832, 0.378], ["Ti", 0.2861, 0.1634, 0.6919], ["Ga", 0.0873, 0.8371, 0.4386], ["O", 0.5471, 0.0852, 0.3422], ["Ti", 0.6094, 0.854, 0.7609], ["O", 0.0514, 0.5809, 0.3155], ["Ti", 0.1299, 0.6226, 0.597], ["O", 0.4876, 0.9562, 0.5199], ["O", 0.0231, 0.4475, 0.8946], ["O", 0.1238, 0.3546, 0.5145], ["O", 0.2596, 0.1928, 0.4474], ["Ga", 0.9168, 0.6101, 0.6691], ["Ti", 0.6234, 0.4137, 0.6796], ["O", 0.9273, 0.7093, 0.4518], ["O", 0.361, 0.7017, 0.5164], ["Ti", 0.8982, 0.1078, 0.7081], ["O", 0.804, 0.49, 0.3715], ["Ti", 0.9207, 0.223, 0.5056], ["O", 0.062, 0.1327, 0.368], ["Ti", 0.0867, 0.4698, 0.7107], ["O", 0.1351, 0.5611, 0.5397], ["O", 0.8463, 0.0747, 0.382], ["Ga", 0.3333, 0.1846, 0.8198], ["Ti", 0.3049, 0.5029, 0.3919], ["O", 0.1719, 0.0843, 0.8422], ["Ti", 0.6781, 0.5876, 0.5854], ["O", 0.7421, 0.4959, 0.5457], ["Ti", 0.8385, 0.9225, 0.5804], ["Ga", 0.7946, 0.3923, 0.5813], ["O", 0.6578, 0.337, 0.7351], ["O", 0.0021, 0.0831, 0.6713], ["O", 0.6208, 0.1464, 0.7716], ["Ga", 0.1414, 0.5073, 0.8448], ["O", 0.4864, 0.6109, 0.3921], ["O", 0.2592, 0.6667, 0.8315], ["O", 0.7578, 0.9971, 0.6146], ["Ti", 0.9871, 0.2457, 0.3779], ["O", 0.9213, 0.2843, 0.4458], ["O", 0.2056, 0.9483, 0.4852], ["Ga", 0.9984, 0.2749, 0.797], ["O", 0.9453, 0.4975, 0.7108], ["O", 0.6165, 0.5289, 0.7219], ["Ga", 0.3997, 0.7796, 0.4516], ["Ti", 0.3969, 0.83, 0.5653], ["O", 0.4109, 0.4615, 0.7906], ["Ti", 0.7336, 0.2403, 0.7048], ["O", 0.7519, 0.1134, 0.5134], ["Ti", 0.4554, 0.0555, 0.4003], ["O", 0.244, 0.2617, 0.6433], ["O", 0.0215, 0.3117, 0.3166], ["O", 0.1592, 0.3649, 0.8305], ["O", 0.7794, 0.4179, 0.8208], ["O", 0.8999, 0.3316, 0.5588], ["Ti", 0.5252, 0.5266, 0.4617], ["O", 0.6585, 0.5601, 0.423], ["O", 0.831, 0.5101, 0.2506], ["O", 0.9889, 0.1189, 0.4712], ["O", 0.8889, 0.2393, 0.6711], ["O", 0.3479, 0.4862, 0.4706], ["O", 0.8707, 0.6328, 0.7442], ["O", 0.257, 0.2171, 0.7603], ["O", 0.7311, 0.3414, 0.6483], ["Ga", 0.8958, 0.5761, 0.3121], ["O", 0.4814, 0.9002, 0.76], ["O", 0.8381, 0.2086, 0.7595], ["Ga", 0.9812, 0.3064, 0.6121], ["O", 0.4954, 0.3055, 0.8332], ["O", 0.0117, 0.6482, 0.829], ["O", 0.4568, 0.941, 0.624], ["O", 0.2337, 0.5396, 0.3385], ["O", 0.1471, 0.7654, 0.3949], ["O", 0.4958, 0.3802, 0.4893], ["O", 0.3225, 0.1002, 0.3634], ["O", 0.6506, 0.1848, 0.864], ["O", 0.3075, 0.6768, 0.6172], ["O", 0.2378, 0.8228, 0.5832], ["O", 0.2763, 0.6311, 0.4229], ["Ti", 0.0326, 0.9148, 0.6658], ["O", 0.6409, 0.2492, 0.5471], ["Ti", 0.4007, 0.9938, 0.747], ["Ti", 0.3226, 0.7349, 0.7706], ["Ti", 0.4437, 0.6634, 0.6361], ["O", 0.632, 0.0945, 0.6774], ["Ga", 0.2483, 0.3622, 0.7728], ["Ti", 0.7263, 0.1201, 0.8176], ["O", 0.8961, 0.715, 0.3382], ["O", 0.9581, 0.5591, 0.6064], ["O", 0.7562, 0.5647, 0.6453], ["O", 0.5623, 0.8068, 0.4568], ["Ti", 0.4051, 0.4171, 0.6321], ["O", 0.8733, 0.8376, 0.6954], ["O", 0.3338, 0.3556, 0.3591], ["O", 0.2006, 0.0429, 0.635], ["O", 0.3828, 0.0741, 0.7983], ["Ti", 0.5056, 0.5766, 0.7465], ["O", 0.3713, 0.0882, 0.5657], ["O", 0.456, 0.6943, 0.771], ["O", 0.1326, 0.0008, 0.726], ["Ti", 0.9346, 0.9983, 0.4142], ["O", 0.7875, 0.8215, 0.4043], ["O", 0.3753, 0.0673, 0.6871], ["H", 0.1819, 0.5737, 0.2147], ["H", 0.7549, 0.4302, 0.254], ["H", 0.3126, 0.0681, 0.329], ["H", 0.4125, 0.3785, 0.3425], ["H", 0.9131, 0.2884, 0.8772], ["H", 0.6039, 0.1518, 0.8961], ["H", 0.0855, 0.729, 0.8228], ["H", 0.9583, 0.4735, 0.8901]]}, "definitions": "The barrier for holes is the channel's valence edge less the insulator's, and that for electrons is the insulator's conduction edge less the channel's. By our own rule, the glass's valence edge passes over one filled level for every 20 anions, which in oxides usually puts it 0.2 to 0.7 eV under the highest, and with nitrogen can put it further. Its conduction edge passes over up to as many empty levels that are spread over fewer than ten atoms.", "run_times": ["r²SCAN and HSE06 on the channel in our DFT code, 2 runs (3 to 12 atoms): 17 to 235 s each on 16 vCPUs (AMD EPYC, Intel Xeon).", "melt, quench and vibrations of the glass with PET-MAD, 6 runs (114 atoms): 1,503 to 3,183 s each on 4 vCPUs (AMD EPYC, Intel Xeon).", "r²SCAN relaxation of the glass in our DFT code, 6 runs (114 atoms): 190 to 636 s each on 16 vCPUs (AMD EPYC).", "levels of the glass in our DFT code, once with HSE06 and twice with dielectric-dependent PBE0, 6 runs (114 atoms): 344 to 808 s each on 16 vCPUs (AMD EPYC).", "melt and quench of the film with PET-MAD, 16 runs (163 atoms): 2,691 to 2,985 s each on 4 vCPUs (AMD EPYC).", "relaxation of the sheet on the film with PET-MAD and D3, 16 runs (199 atoms): 531 to 1,310 s each on 4 vCPUs (AMD EPYC, Intel Xeon).", "r²SCAN+rVV10 relaxation of the stack in our DFT code, 16 runs (199 atoms): 141 to 781 s each on 16 vCPUs (AMD EPYC, Intel Xeon)."]}